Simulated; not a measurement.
{"formula": "(NH4)2C4N12", "space_group": "C2/m", "property": "relaxed structure and formation energy", "method": {"name": "r²SCAN+rVV10", "program": "dft", "known_error": "On molecular and organic crystals with hydrogen in our tests, none with a Hubbard U, it put 14 formation energies 0.1 eV per atom below their measured enthalpies, and made volumes 5% too small, on average. Its competing phases and elements may have used any of our builds. Put on one zero, their energies agreed within 0.13 meV per atom in nine of ten, but about one magnetic run in fifty ended in another state."}, "notes": ["A learned potential took the relaxation's first steps, and DFT finished it. No distortion of lower symmetry was looked for, except any that an order of spins or orbitals brings, so the crystal may be unstable against one.", "The hull is built from a list of measured and predicted phases of these elements, in the same method. Most of those were relaxed by a learned potential and then loosely by DFT, which in a few left the potential's cell as it was.", "The formation energy leaves out zero-point energy, which matters with so much hydrogen, and in our tests those of compounds rich in N–H bonds lay 0.06 to 0.19 eV per atom below their measured enthalpies.", "The cohesive energy is relative to free atoms, and not to free molecules.", "An organic compound can lie far above the hull and still keep, since its bonds change only over high barriers.", "A label such as C1 counts that element's sites, in the structure's order.", "The formation energy is relative to graphite, H₂ molecules and N₂ molecules.", "Our list of phases has no other structure of this formula, so none was compared."], "caution": "Some of these results are doubtful; see the notes after them.", "values": {"formation_energy_eV_per_atom": 0.089, "energy_above_hull_meV_per_atom": 277, "cohesive_energy_eV_per_atom": 4.4, "band_gap_eV": 1.81, "gap_is_direct": false, "least_direct_gap_eV": 1.86, "density_g_per_cm3": 1.68, "volume_Å3_per_atom": 9.59, "magnetic_order": "none", "dimensions_of_bonding": 0, "is_polar": false, "nearest_neighbours_Å": {"H–N": 1.03, "N–N": 1.31, "C–N": 1.34}, "neighbours": {"C1 and C2": "2 N at 1.34 to 1.35 Å and 1 C at 1.45 Å", "H1 and H2": "1 N at 1.03 to 1.04 Å, facing 1 N at 1.90 to 2.00 Å (N–H···N 151 to 168°)", "N1": "4 H (2 at 1.03 and 2 at 1.04 Å)", "N2 and N4": "1 N at 1.31 to 1.32 Å and 1 C at 1.34 to 1.35 Å (N–N–C 104 to 117°)", "N3": "2 N at 1.32 Å (110° apart)"}, "lowest_mixture_of_other_formulas": [{"formula": "C3H6N6", "space_group": "P2_1/c", "share_of_atoms": 0.769, "formation_energy_eV_per_atom": -0.23}, {"formula": "N2", "space_group": "P4_2/mnm", "share_of_atoms": 0.231, "formation_energy_eV_per_atom": -0.047, "structure_is_from": "the Materials Project"}], "energy_above_that_mixture_meV_per_atom": 277}, "structure": {"cell": {"a": 9.665, "b": 11.47, "c": 5.901, "beta": 130.32}, "sites": [["C", "4i", 0.0958, 0, 0.4223], ["C", "4i", 0.2012, 0, 0.3268], ["H", "8j", 0.0418, 0.3471, 0.909], ["H", "8j", 0.1064, 0.2422, 0.1574], ["N", "4g", 0, 0.2959, 0], ["N", "8j", 0.0491, 0.1041, 0.4599], ["N", "8j", 0.1641, 0.4424, 0.8245], ["N", "8j", 0.248, 0.4033, 0.7299]], "relaxed_in": "r²SCAN+rVV10", "before_relaxation": {"source": "a calculated one from the Materials Cloud three-dimensional crystals database, as copied in the data set Massive Atomic Diversity", "space_group": "C2/m", "cell": {"a": 9.476, "b": 11.472, "c": 6.137, "beta": 127.79}, "sites": [["C", "4i", 0.0921, 0, 0.4122], ["C", "4i", 0.1966, 0, 0.3124], ["H", "8j", 0.0448, 0.3445, 0.9127], ["H", "8j", 0.1052, 0.2372, 0.1463], ["N", "4g", 0, 0.2918, 0], ["N", "8j", 0.0471, 0.1043, 0.4549], ["N", "8j", 0.1593, 0.4422, 0.826], ["N", "8j", 0.2492, 0.4032, 0.7404]]}}, "notes_on_the_results": {"notes": ["The strongest bonds, judged by their lengths, form separate C₄N₁₂ and NH₄ groups, and the shortest contact between those is H–N at 1.90 Å. Between atoms other than H it is N–N at 2.92 Å.", "No moments survive from a start with parallel spins.", "The band gap is indirect, from the zone-boundary point k = (0, 0, 0.5) to the zone-boundary point k = (0, 1, 0). The least direct gap lies at the zone-boundary point k = (0, 0, 0.5). Here k is in the reciprocal axes of the conventional cell.", "In our tests on crystals of molecules, so narrow a gap in r²SCAN+rVV10 was typically 25 to 40% narrower than HSE06's, which may itself be too narrow."]}, "run_times": {"relaxation_and_ground_state": ["The learned potential PET-MAD, first guess at the structure, which DFT may not use (26 atoms): 17 s on 4 vCPUs (Intel Xeon).", "r²SCAN+rVV10 single point (26 atoms, 36 k-points, spin-polarised): 8 s on 16 vCPUs (Intel Xeon).", "r²SCAN+rVV10 relaxation, 2 runs (26 atoms): 8 s (36 k-points, 10 steps) and 9 s (175 k-points, 2 steps) on 16 vCPUs.", "r²SCAN+rVV10 single point with band energies, 2 runs (26 atoms, 36 k-points): 8 s (bands at 94 k-points) and 11 s (bands at 28 k-points) on 16 vCPUs (Intel Xeon).", "Together these used 13 vCPU-minutes."]}}